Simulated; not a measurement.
{"formula": "LaIrPdP2", "space_group": "P4/nmm", "property": "Bader charges", "method": {"name": "r²SCAN, with Bader's analysis of the density", "program": "our DFT code", "known_error": "In our tests on over 100 crystals, our DFT code's and VASP's mean charges of an element differed by 0.01 e in the median, and by about 0.3 e at most, in perchlorates, where our DFT code's match a calculation with all the electrons."}, "notes": ["Sites are numbered by element in the order of the structure's list, and are given only where an element's atoms differ by 0.05 e or more.", "A Bader charge is not an oxidation state: in a salt it's usually smaller, and in an alloy it also counts how the atoms share the space.", "Our own script averages the atoms' charges, and gives any maximum of the density on a bond between two like atoms of a non-metal or metalloid to those atoms.", "Electrons between the atoms, as in an electride, count as an atom's unless the density has a maximum there.", "The values leave out spin–orbit coupling."], "structure": {"origin_choice": 2, "cell": {"a": 4.286, "c": 9.563}, "sites": [["La", "2c", 0.25, 0.25, 0.2544], ["Ir", "2c", 0.25, 0.25, 0.606], ["Pd", "2a", 0.75, 0.25, 0], ["P", "2b", 0.75, 0.25, 0.5], ["P", "2c", 0.25, 0.25, 0.8562]], "relaxed_in": "r²SCAN", "starting_structure": "a calculated one from the Open Quantum Materials Database"}, "values": {"mean_charges_e": {"La": 1.64, "Ir": -0.62, "Pd": -0.27, "P": -0.38}, "charges_of_unlike_sites_e": {"P1": -0.19, "P2": -0.56}, "mean_basin_volumes_Å3": {"La": 19.7, "Ir": 18.7, "Pd": 17.6, "P": 15.9}}, "ground_state": {"method": "r²SCAN", "program": "our DFT code", "energy_above_hull_meV_per_atom": 0, "magnetic_order": "none"}, "run_times": {"this_property": ["Our DFT code, r²SCAN single point with Bader charges (10 atoms, 486 k-points): 22 s on 4 vCPUs (AMD EPYC)."]}}